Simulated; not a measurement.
{"formula": "RbAgSn2Br6", "space_group": "R3", "property": "relaxed structure and formation energy", "method": {"name": "r²SCAN+rVV10", "program": "dft"}, "notes": ["A learned potential took the relaxation's first steps, and DFT finished it. No distortion of lower symmetry was looked for, except any that an order of spins or orbitals brings, so the crystal may be unstable against one.", "The values with spin–orbit coupling rest on a further run, with no atom moved. All the others leave it out.", "The hull is built from a list of measured and predicted phases of these elements, in the same method. Most of those were relaxed by a learned potential and then loosely by DFT, which in a few left the potential's cell as it was.", "In our tests the cohesive energies of 22 transition metals missed by 0.4 eV per atom on average, and a compound carries its elements' errors in proportion.", "A label such as Sn1 counts that element's sites, in the structure's order.", "The formation energy is relative to bcc Rb, fcc Ag, grey Sn and solid Br₂.", "Our list of phases has no other structure of this formula, so none was compared.", "r²SCAN+rVV10 puts Cu's and Ag's filled d levels too high, so such a compound's gap is typically 1 to 2 eV too narrow, and can close.", "With spin–orbit coupling a gap in r²SCAN+rVV10 is usually too narrow, so it needn't be nearer the real one than the gap without."], "values": {"formation_energy_eV_per_atom": -0.942, "energy_above_hull_meV_per_atom": 74, "cohesive_energy_eV_per_atom": 2.92, "band_gap_eV": 2.16, "gap_is_direct": false, "least_direct_gap_eV": 2.28, "density_g_per_cm3": 4.37, "volume_Å3_per_atom": 34.56, "magnetic_order": "none", "formation_energy_with_spin_orbit_eV_per_atom": -0.934, "band_gap_with_spin_orbit_eV": 1.99, "least_direct_gap_with_spin_orbit_eV": 2.07, "dimensions_of_bonding": 3, "is_polar": true, "nearest_neighbours_Å": {"Sn–Br": 2.76, "Ag–Br": 2.88, "Rb–Br": 3.36}, "neighbours": {"Rb": "6 Br (3 at 3.36 and 3 at 3.56 Å) [RbBr₆ octahedron, angles 83 to 102°]", "Ag": "6 Br (3 at 2.88 and 3 at 2.89 Å) [AgBr₆ octahedron, angles 86 to 94°]", "Sn1": "6 Br (3 at 2.77 and 3 at 3.27 Å)", "Sn2": "6 Br (3 at 2.76 and 3 at 3.26 Å)", "Br1": "2 Sn at 2.77 and 3.26 Å, 1 Ag at 2.88 Å and 1 Rb at 3.56 Å", "Br2": "2 Sn at 2.76 and 3.27 Å, 1 Ag at 2.89 Å and 1 Rb at 3.36 Å"}, "lowest_mixture_of_other_formulas": [{"formula": "RbSn2Br5", "space_group": "I4/mcm", "share_of_atoms": 0.8, "formation_energy_eV_per_atom": -1.161, "structure_is_from": "the Materials Project"}, {"formula": "AgBr", "space_group": "Fm-3m", "share_of_atoms": 0.2, "formation_energy_eV_per_atom": -0.436, "structure_is_from": "the Materials Project"}], "energy_above_that_mixture_meV_per_atom": 74}, "structure": {"cell": {"a": 7.51, "c": 21.227}, "sites": [["Rb", "3a", 0, 0, 0], ["Ag", "3a", 0, 0, 0.4859], ["Sn", "3a", 0, 0, 0.2926], ["Sn", "3a", 0, 0, 0.8081], ["Br", "9b", 0.0279, 0.33, 0.2258], ["Br", "9b", 0.0006, 0.5985, 0.0693]], "relaxed_in": "r²SCAN+rVV10", "before_relaxation": {"source": "a calculated one from the Alexandria database", "space_group": "R3", "cell": {"a": 7.692, "c": 21.329}, "sites": [["Rb", "3a", 0, 0, 0], ["Ag", "3a", 0, 0, 0.4828], ["Sn", "3a", 0, 0, 0.2828], ["Sn", "3a", 0, 0, 0.7957], ["Br", "9b", 0.0069, 0.325, 0.2156], ["Br", "9b", 0.0108, 0.5928, 0.0576]]}}, "notes_on_the_results": {"notes": ["Through its 6 Br, Ag shares a face with 1 Sn, edges with 3 Sn, and corners with 3 Sn. Through its 6 Br, Sn1 shares a face with 1 Ag, and corners with 3 Ag and 6 Sn (Sn–Br–Sn 127 to 149°). Through its 6 Br, Sn2 shares edges with 3 Ag, and corners with 6 Sn (Sn–Br–Sn 127 to 149°). That count leaves out Rb.", "No moments survive from a start with parallel spins.", "The band gap is indirect, from Γ to a point near k = (0, 0.22, 0.56). At their nearest, the two edges' k-points lie 0.27 Å⁻¹ apart. The least direct gap lies at Γ. Here k is in the reciprocal axes of the conventional cell."], "on_the_method": {"known_error": "On compounds with a large volume per atom in our tests, it missed measured formation enthalpies by 0.06 eV per atom and volumes by 1.7% on average. Its competing phases and elements may have used any of our builds. Put on one zero, their energies agreed within 0.13 meV per atom in nine of ten, but about one magnetic run in fifty ended in another state."}}, "run_times": {"relaxation_and_ground_state": ["The learned potential PET-MAD, first guess at the structure, which DFT may not use (10 atoms): 11 s on 4 vCPUs (Intel Xeon).", "r²SCAN+rVV10 single point, 3 runs (10 atoms): from 8 s (25 k-points) to 14 s (3×3×3 k-mesh, spin-polarised) on 4 vCPUs (Intel Xeon), summing to 34 s.", "r²SCAN+rVV10 relaxation (10 atoms, 3×3×3 k-mesh, 8 steps): 22 s on 4 vCPUs (Intel Xeon).", "r²SCAN+rVV10 single point with band energies, 2 runs (10 atoms, 3×3×3 k-mesh): 10 s (bands at 40 k-points) and 14 s (bands at 51 k-points) on 16 vCPUs (Intel Xeon).", "r²SCAN+rVV10 single point with band energies (10 atoms, 3×3×3 k-mesh, bands at 15 k-points): 15 s on 4 vCPUs (Intel Xeon).", "r²SCAN+rVV10+SOC single point with band energies, 2 runs (10 atoms, 25 k-points): 12 s (bands at 10 k-points) and 18 s (with a search for the band edges over many further k-points) on 16 vCPUs (Intel Xeon).", "Together these used 20 vCPU-minutes."]}}